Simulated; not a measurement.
{"title": "HCl replacing SH on (*Ge)₂(*GeH)Ge(SH), on Ge(100)-(2×1), with one SH and one H on each dimer, and every SH on the same side of the row, at site 2", "sort": "exchange of an end group", "process": "chemical etching, by neutral molecules or atoms in a vacuum, with no ions, light or solvent", "equation": "(*Ge)₂(*GeH)Ge(SH) + HCl(g) → (*Ge)₂(*GeH)GeCl + H₂S(g)", "notation": "A star marks an atom that is bound to the rest of the solid, a dot a dangling bond, and (g) one molecule or atom in the gas.", "surface": "Ge(100)-(2×1), with one SH and one H on each dimer, and every SH on the same side of the row.", "molecules": ["HCl, hydrogen chloride"], "series": [{"series": "A molecule breaks one of a surface atom's bonds (the proton's relay: none; the surface: Ge(100)-(2×1), with one SH and one H on each dimer, and every SH on the same side of the row; the site: 2; the bond: to SH; the atom's end groups: (SH); the atom's bonds to the solid: 3)", "what_changes": "the etchant", "here": "HCl"}, {"series": "A molecule breaks one of a surface atom's bonds (the etchant: HCl; the proton's relay: none; the atom's end groups: (SH); the atom's bonds to the solid: 3; the kind of bond: an end group's)", "what_changes": "the surface and its site", "here": "Ge(100)-(2×1), with one SH and one H on each dimer, and every SH on the same side of the row; site 2; (*Ge)₂(*GeH)Ge(SH); bond to SH"}], "method": {"slab": "The slab was cut from the bulk crystal, with 7 atomic layers and an H-capped back. The lowest 2 layers and their H are held. The best arrangements from annealing with the learned potential PET-MAD-S were at most 0.01 eV lower in DFT. For this record DFT relaxed all but the 32 held atoms of the slab's 84 (Ge₅₆H₂₄S₄), in a periodic cell of 11.31 by 11.31 Å at 90° (1.28 nm²) that is 27.5 Å high. The cell's sides and the held atoms' places were set beforehand, with our DFT code, another plane-wave PAW code.", "dft": "Plane-wave PAW DFT in VASP 6.6.1, with a cutoff of 500 eV, a 2×2 mesh of k-points shifted from Γ by 0.5 and 0.5 of a step, Gaussian smearing of 0.01 eV and a dipole correction. Each gas is one molecule in a box, at the same cutoff. The PAW datasets are VASP's Cl_h, Ge_GW, Ge_d, H_GW and S_h, whose projectors are applied in real space on slabs. Of an element's two, the one with the d shell as valence is for its atoms in the bonds that the search named, those that leave, those bound to N, O or F before the step, and a gas's. Structures were converged on r²SCAN+rVV10's own forces, to 0.045 eV/Å unless a doubt says otherwise, by our optimiser, in which a learned potential only chooses the next point. Each energy is then a single point from a fresh start, with its total moment held at a whole number. Where a closed shell on a slab had orbitals that polarise easily, or a narrow gap, a start with opposed moments was tried too, and a triplet if that won, if the gap was narrow or, in r²SCAN+rVV10, if one atom had filled and empty levels close together. A molecule with a small gap was tried at other total moments. Other methods began from r²SCAN+rVV10's moments, and on a slab kept an open shell's total. The lowest state is given, and that search can miss a lower one. The values in HSE06-D3(BJ), rev-vdW-DF2 and RPBE are such single points on r²SCAN+rVV10's structures, and not those methods' own minima or saddles. RPBE has no dispersion term, so can put a state that dispersion binds, as it does a large adsorbed molecule, far too high. Short launches in RPBE start each run, seed its spins, and print the charges of r²SCAN+rVV10's orbitals, which they then hold still. Their energies and forces, of which VASP can warn, aren't used. HSE06's exact exchange is on VASP's coarser grid (PRECFOCK = Fast), which by an estimate puts about 1% of such cases off by 0.02 to 0.05 eV, or over 10% of a small value.", "search": "Paths were searched with the potential PET-MAD (PET-MAD-S 1.6, learned from r²SCAN without spin), with D3(BJ) added. From 1 choice of reacting atoms it relaxed 108 poses with the bonds half made, tried to climb from 14 of them to saddles, and drove the bonds from 10 other starts, and found 24 paths, repeats included. 4 of the lowest paths were then tried in DFT. The record gives one that runs downhill from the gas if there is one, and otherwise the lowest, preferring those without side reactions. Each saddle has a negative curvature in DFT, and was followed down on both sides. A lower path, or another reaction altogether, may exist. Any barrier between the gas and the path's start wasn't searched for in DFT. Beside those counts, a second search from 31 new starts, with another learned potential, offered DFT one further path. The path that is given came from it. The lowest product was also sought by a second search, from new starts.", "clusters": "A value “on a cluster” is the slab's in HSE06-D3(BJ), plus the named method's less HSE06-D3(BJ)'s on H11ClGe4S, which is cut from each structure around the reacting atoms, with H on its 8 cut bonds. A gas is its own cluster. Those runs are PySCF's, all-electron and scalar-relativistic (X2C), with density fitting and no counterpoise correction. The functionals are in x2c-TZVPPall with added diffuse functions, and the VV10 and rVV10 terms are evaluated on densities that were converged without them. CCSD(T) is on restricted Hartree–Fock orbitals in x2c-TZVPPall, with a frozen core, and without the empty natural orbitals that MP2 and HSE06 hardly fill. MP2 adds those orbitals and the step to x2c-QZVPPall with diffuse functions, without extrapolating. Whatever the cluster leaves out, such as most of a molecule's binding by dispersion, stays the hybrid's. As a test of the cut, the change from r²SCAN+rVV10 to HSE06-D3(BJ) in the barrier differs by 0.01 eV between cluster and slab, or 1% of that value. In six steps of deposition, ωB97M-V's values on a cluster lay a mean 0.07 eV (6%) from its values on the whole slab in our DFT code, mostly binding more, and 0.19 eV (25%) for one adsorption.", "zero_point_terms": "They are harmonic, from the vibrations of 9 atoms at and around the reacting bonds, with all the others held. DFT's are from central differences of 0.03 Å, which soften the turning of an X–H, so that a free H₂'s or HF's reads up to about 200i cm⁻¹. "}, "known_errors": ["Where 17 saddles from the same search were set against experiments, mostly for small molecules on silicon and metals, r²SCAN+rVV10's energy from the gas was off by 0.38 eV on average (70% of their mean size), and too low in 16. Against seven measured activation energies of eliminations from silanes, halodisilanes and germanes in the gas, r²SCAN+rVV10 with zero-point terms was off by 0.18 eV on average (8%), and missed our mark on the changes between like reactions (0.28 eV off, or about 100% of their mean size). On those molecules ωB97M-V (7%) and CCSD(T) (5%) met our marks. The highest step of one atom's removal didn't predict the measured activation energies of eight whole etches of Si and SiO₂, and missed our mark. Three of those, all by halogens or their atoms, had a stage for which no path to a stable product was found, and the other five were off by 0.8 eV on average (about 80%). These checks, and any counts of repeated searches, are from calculations in our DFT code, another code. The quickest 26 of 28 steps that were searched afresh in both codes had the same sort of outcome, though in one a search found only a part of the path. Their r²SCAN+rVV10 barriers and other energies differed by a mean 0.018 eV (under 2%), and by at most 0.05 eV but for two reaction energies (0.13 and 0.28 eV), whose searches probably found different products. The other 2 weren't compared.", "In a random 44 steps with a whole barrier, a harder search from another seed moved that by a mean 0.04 eV (3%), and lowered no highest saddle by over 0.05 eV, but in two it found only a barrier 0.3 or 0.5 eV (5 or 48%) higher. Of eight with a partial or stray path, it lowered one by 1.05 eV (75% of those barriers' mean). Of 11 with no barrier, it gave a saddle in one. ", "Energies are electronic ones, extrapolated to no smearing, with no zero-point, thermal or entropy terms and no spin–orbit coupling. They hold for this slab and coverage, and the slab's size wasn't varied for this case."], "reacting_bonds": {"mechanism_searched": "The reacting Ge atom gains Cl, and the S atom from which it parts gains H.", "site_and_mechanism": "directly", "bonds_to_form": ["Ge49–Cl85", "S73–H86"], "bonds_to_break": ["Cl85–H86", "Ge49–S73"]}, "outcome": "One saddle was found on the path.", "values": [{"quantity": "barrier", "definition": "The energy of the saddle less that of the path's start.", "eV": {"r²SCAN+rVV10": 0.81, "CCSD(T) on a cluster": 0.99, "HSE06-D3(BJ)": 0.88, "rev-vdW-DF2": 0.67, "RPBE": 0.97, "ωB97M-V on a cluster": 0.87}, "agreement": "The slab's 3 methods with dispersion span 0.21 eV, or 26% of r²SCAN+rVV10's value.", "zero_point_term_to_add_eV": {"r²SCAN+rVV10": 0.0}}, {"quantity": "saddle's energy from the gas", "definition": "The energy of the saddle less that of the reactants apart. It's negative where the saddle lies below the gas's level.", "eV": {"r²SCAN+rVV10": 0.42, "CCSD(T) on a cluster": 0.69, "HSE06-D3(BJ)": 0.48, "rev-vdW-DF2": 0.29, "RPBE": 0.95, "ωB97M-V on a cluster": 0.56}, "agreement": "The slab's 3 methods with dispersion agree on the sign, and span 0.19 eV, or 45% of r²SCAN+rVV10's value. RPBE, without dispersion, has the same sign as r²SCAN+rVV10.", "zero_point_term_to_add_eV": {"r²SCAN+rVV10": 0.05}}, {"quantity": "reverse barrier", "definition": "The energy of the saddle less that of the path's end.", "eV": {"r²SCAN+rVV10": 0.81, "CCSD(T) on a cluster": 1.07, "HSE06-D3(BJ)": 0.87, "rev-vdW-DF2": 0.67, "RPBE": 1.08, "ωB97M-V on a cluster": 0.98}, "agreement": "The slab's 3 methods with dispersion span 0.20 eV, or 25% of r²SCAN+rVV10's value.", "zero_point_term_to_add_eV": {"r²SCAN+rVV10": 0.02}}, {"quantity": "adsorption energy", "definition": "The energy of the path's start less that of the reactants apart. It's negative where the gas binds, before it reacts. Only places near the reacting sites were searched.", "eV": {"r²SCAN+rVV10": -0.39, "CCSD(T) on a cluster": -0.3, "HSE06-D3(BJ)": -0.41, "rev-vdW-DF2": -0.37, "RPBE": -0.02, "ωB97M-V on a cluster": -0.32}, "agreement": "The slab's 3 methods with dispersion agree on the sign, and span 0.04 eV, or 10% of r²SCAN+rVV10's value.", "zero_point_term_to_add_eV": {"r²SCAN+rVV10": 0.05}}, {"quantity": "reaction energy", "definition": "The energy of the products apart less that of the reactants apart. It's negative where the step releases energy. The surface after was relaxed from this path's end, and may not be in its lowest form.", "eV": {"r²SCAN+rVV10": -0.19, "CCSD(T) on a cluster": -0.14, "HSE06-D3(BJ)": -0.14, "rev-vdW-DF2": -0.16, "RPBE": -0.22, "ωB97M-V on a cluster": -0.18}, "agreement": "The slab's 3 methods with dispersion agree on the sign, and span 0.05 eV, or 26% of r²SCAN+rVV10's value. RPBE, without dispersion, has the same sign as r²SCAN+rVV10.", "zero_point_term_to_add_eV": {"r²SCAN+rVV10": 0.0}}, {"quantity": "reaction energy before anything leaves", "definition": "The energy of the path's end less that of the reactants apart.", "eV": {"r²SCAN+rVV10": -0.39, "CCSD(T) on a cluster": -0.38, "HSE06-D3(BJ)": -0.39, "rev-vdW-DF2": -0.37, "RPBE": -0.13, "ωB97M-V on a cluster": -0.42}, "agreement": "The slab's 3 methods with dispersion agree on the sign, and span 0.02 eV, or 5% of r²SCAN+rVV10's value. RPBE, without dispersion, has the same sign as r²SCAN+rVV10.", "zero_point_term_to_add_eV": {"r²SCAN+rVV10": 0.03}}, {"quantity": "desorption energy of what leaves", "definition": "The energy of the products apart less that of the path's end. It includes the surface's relaxation afterwards, and no barrier to it was searched for.", "eV": {"r²SCAN+rVV10": 0.2, "CCSD(T) on a cluster": 0.24, "HSE06-D3(BJ)": 0.26, "rev-vdW-DF2": 0.21, "RPBE": -0.08, "ωB97M-V on a cluster": 0.24}, "agreement": "The slab's 3 methods with dispersion agree on the sign, and span 0.06 eV, or 30% of r²SCAN+rVV10's value. RPBE, without dispersion, has the opposite sign to r²SCAN+rVV10.", "zero_point_term_to_add_eV": {"r²SCAN+rVV10": -0.03}}], "rate_constants": {"about": "log₁₀ of rates in s⁻¹ over one saddle at one site, by harmonic transition-state theory. Each takes its method's energies, and r²SCAN+rVV10's quantum vibrations of the atoms that the zero-point terms cover, with those under 50 cm⁻¹ raised to that. The spread is that of the methods with dispersion. It isn't the whole error, since tunnelling, other paths, anharmonic motion and the other atoms' entropy are left out. None is given where a barrier is too low for the theory, or from a molecule that the method binds by under 3kT. They haven't been checked against measurements, and aren't rates of growth or etching.", "tables": [{"of": "From the gas over the saddle. It's for a free site and an ideal gas at 1 Torr, and holds while adsorbed molecules mostly desorb again. None is given where they would mostly fill the site.", "rates": [{"celsius": 25, "log10_per_second": {"r²SCAN+rVV10": -5.5, "CCSD(T) on a cluster": -10.1, "HSE06-D3(BJ)": -6.4, "rev-vdW-DF2": -3.4, "RPBE": -14.4, "ωB97M-V on a cluster": -7.8}, "spread_in_decades": 6.7}, {"celsius": 250, "log10_per_second": {"r²SCAN+rVV10": -2.1, "CCSD(T) on a cluster": -4.7, "HSE06-D3(BJ)": -2.7, "rev-vdW-DF2": -0.9, "RPBE": -7.2, "ωB97M-V on a cluster": -3.4}, "spread_in_decades": 3.8}, {"celsius": 600, "log10_per_second": {"r²SCAN+rVV10": -0.3, "CCSD(T) on a cluster": -1.8, "HSE06-D3(BJ)": -0.6, "rev-vdW-DF2": 0.5, "RPBE": -3.3, "ωB97M-V on a cluster": -1.0}, "spread_in_decades": 2.3}]}, {"of": "From the path's start over the saddle. The molecule can desorb instead, so this doesn't rank gases by how readily they react.", "rates": [{"celsius": 25, "log10_per_second": {"r²SCAN+rVV10": -1.7, "CCSD(T) on a cluster": -4.7, "HSE06-D3(BJ)": -2.9, "rev-vdW-DF2": 0.7, "RPBE": null, "ωB97M-V on a cluster": -2.8}, "spread_in_decades": 5.4}, {"celsius": 250, "log10_per_second": {"r²SCAN+rVV10": 4.3, "CCSD(T) on a cluster": 2.5, "HSE06-D3(BJ)": 3.5, "rev-vdW-DF2": 5.6, "RPBE": null, "ωB97M-V on a cluster": 3.6}, "spread_in_decades": 3.1}, {"celsius": 600, "log10_per_second": {"r²SCAN+rVV10": 7.4, "CCSD(T) on a cluster": 6.4, "HSE06-D3(BJ)": 7.0, "rev-vdW-DF2": 8.2, "RPBE": null, "ωB97M-V on a cluster": 7.0}, "spread_in_decades": 1.8}]}, {"of": "Backwards from the path's end over the saddle. The molecule can desorb instead, so this doesn't rank gases by how readily they react.", "rates": [{"celsius": 25, "log10_per_second": {"r²SCAN+rVV10": -3.1, "CCSD(T) on a cluster": -7.4, "HSE06-D3(BJ)": -4.1, "rev-vdW-DF2": -0.6, "RPBE": null, "ωB97M-V on a cluster": -5.9}, "spread_in_decades": 6.8}, {"celsius": 250, "log10_per_second": {"r²SCAN+rVV10": 2.7, "CCSD(T) on a cluster": 0.2, "HSE06-D3(BJ)": 2.1, "rev-vdW-DF2": 4.1, "RPBE": null, "ωB97M-V on a cluster": 1.1}, "spread_in_decades": 3.9}, {"celsius": 600, "log10_per_second": {"r²SCAN+rVV10": null, "CCSD(T) on a cluster": null, "HSE06-D3(BJ)": 5.4, "rev-vdW-DF2": null, "RPBE": null, "ωB97M-V on a cluster": null}}]}]}, "notes": ["A separate search over sites and conformers found no product of this equation alone that lies more than 0.05 eV below this path's."], "states": {"about": "All of these are r²SCAN+rVV10's, unless a key names another method. An atom's number is its place in the cell, and a bonded neighbour is any atom within about 1.3 times the sum of the covalent radii, which at a saddle can be a mere contact. Energies count from the surface before the step, with any arriving gas far away. An imaginary wavenumber is from DFT's curvature along a direction that the optimiser's model gave, so its size is roughly a lower limit. Stiff vibrations are the harmonic ones above 1300 cm⁻¹, of the atoms around the reacting bonds alone. A slab's gap and edges are those of the whole thin slab at its k-points, surface states and underside included, so they aren't the material's own. Those points omit Γ, so they can overstate even the slab's gap, and serve only to compare states. Where a molecule has no bound empty level, its LUMO is a state of its box. The dipole is the whole cell's, and is positive where its positive end is on top. Bader's charges are left out where their basins were doubtful, and on a slab with covalent bonds between like atoms, where their signs can mislead. Hirshfeld's are on another scale, and are usually several times smaller. ", "in_order": [{"state": "the surface before the step", "is": "a minimum", "lengths_Å": {"Ge49–S73": 2.27}, "stiff_vibrations_per_cm": [2094, 2643], "bonded_neighbours_Å": {"Ge49": "S73 2.27, Ge42 2.45, Ge41 2.46, Ge52 2.51", "S73": "H74 1.34, Ge49 2.27"}, "hirshfeld_charges_e": {"Ge49": 0.07, "S73": -0.09}, "gap_eV": {"r²SCAN+rVV10": 1.37, "HSE06-D3(BJ)": 1.73}, "band_edges_from_the_vacuum_eV": {"r²SCAN+rVV10": {"highest_filled": -5.39, "lowest_empty": -4.02}, "HSE06-D3(BJ)": {"highest_filled": -5.61, "lowest_empty": -3.87}}, "dipole_e_Å": -0.38}, {"state": "the arriving gas", "is": "a molecule of HCl", "lengths_Å": {"Cl85–H86": 1.28}, "stiff_vibrations_per_cm": [2979], "bonded_neighbours_Å": {"Cl85": "H86 1.28", "H86": "Cl85 1.28"}, "hirshfeld_charges_e": {"Cl85": -0.11, "H86": 0.11}, "homo_lumo_gap_eV": {"r²SCAN+rVV10": 7.79, "HSE06-D3(BJ)": 8.3}}, {"state": "the path's start", "is": "a minimum", "energy_eV": -0.39, "lengths_Å": {"Ge49–Cl85": 4.24, "S73–H86": 2.12, "Cl85–H86": 1.33, "Ge49–S73": 2.27}, "stiff_vibrations_per_cm": [2118, 2249, 2588], "bonded_neighbours_Å": {"Ge49": "S73 2.27, Ge42 2.45, Ge41 2.45, Ge52 2.52", "S73": "H74 1.35, Ge49 2.27", "Cl85": "H86 1.33", "H86": "Cl85 1.33"}, "hirshfeld_charges_e": {"Ge49": 0.07, "S73": -0.06, "Cl85": -0.1, "H86": 0.04}, "gap_eV": {"r²SCAN+rVV10": 1.38, "HSE06-D3(BJ)": 1.74}, "dipole_e_Å": -0.42}, {"state": "the saddle", "is": "a saddle", "energy_eV": 0.42, "lengths_Å": {"Ge49–Cl85": 2.63, "S73–H86": 1.35, "Cl85–H86": 2.53, "Ge49–S73": 2.53}, "angles_deg": {"H86–Cl85–Ge49": 71, "S73–Ge49–Cl85": 78, "Cl85–H86–S73": 110, "Ge49–S73–H86": 96}, "stiff_vibrations_per_cm": [2016, 2127, 2615], "bonded_neighbours_Å": {"Ge49": "Ge42 2.47, Ge41 2.53, Ge52 2.53, S73 2.53, Cl85 2.63", "S73": "H86 1.35, H74 1.39, Ge49 2.53", "Cl85": "Ge49 2.63", "H86": "S73 1.35"}, "hirshfeld_charges_e": {"Ge49": 0.11, "S73": 0.09, "Cl85": -0.25, "H86": 0.07}, "gap_eV": {"r²SCAN+rVV10": 1.18, "HSE06-D3(BJ)": 1.55}, "dipole_e_Å": -0.23}, {"state": "the path's end", "is": "a minimum", "energy_eV": -0.39, "lengths_Å": {"Ge49–Cl85": 2.22, "S73–H86": 1.34, "Cl85–H86": 2.74, "Ge49–S73": 5.65}, "stiff_vibrations_per_cm": [2101, 2633, 2679], "bonded_neighbours_Å": {"Ge49": "Cl85 2.22, Ge41 2.45, Ge42 2.45, Ge52 2.51", "S73": "H86 1.34, H74 1.34", "Cl85": "Ge49 2.22", "H86": "S73 1.34"}, "hirshfeld_charges_e": {"Ge49": 0.1, "S73": -0.09, "Cl85": -0.13, "H86": 0.03}, "gap_eV": {"r²SCAN+rVV10": 1.39, "HSE06-D3(BJ)": 1.75}, "dipole_e_Å": -0.55}, {"state": "the surface after the step", "is": "a minimum", "lengths_Å": {"Ge49–Cl85": 2.21}, "stiff_vibrations_per_cm": [2102], "bonded_neighbours_Å": {"Ge49": "Cl85 2.21, Ge42 2.45, Ge41 2.45, Ge52 2.51", "Cl85": "Ge49 2.21"}, "hirshfeld_charges_e": {"Ge49": 0.1, "Cl85": -0.14}, "gap_eV": {"r²SCAN+rVV10": 1.39, "HSE06-D3(BJ)": 1.75}, "band_edges_from_the_vacuum_eV": {"r²SCAN+rVV10": {"highest_filled": -5.49, "lowest_empty": -4.1}, "HSE06-D3(BJ)": {"highest_filled": -5.7, "lowest_empty": -3.95}}, "dipole_e_Å": -0.43}, {"state": "the leaving gas", "is": "a molecule of H₂S", "lengths_Å": {"S73–H86": 1.34}, "stiff_vibrations_per_cm": [2693, 2707], "bonded_neighbours_Å": {"S73": "H86 1.34, H74 1.34", "H86": "S73 1.34"}, "hirshfeld_charges_e": {"S73": -0.1, "H86": 0.05}, "homo_lumo_gap_eV": {"r²SCAN+rVV10": 6.16, "HSE06-D3(BJ)": 6.46}}]}, "structures": {"about": "Positions in Å of the reacting groups and the atoms that hold them, with the vacuum along +z. The minima and saddles are r²SCAN+rVV10's. The slab is periodic in its plane, so two bonded atoms may be printed a cell apart.", "the path's start": "Ge41 4.31 4.16 13.99; Ge42 7.16 7.01 14.03; Ge49 6.19 5.11 15.25; Ge52 7.97 3.33 15.32; S73 5.55 5.83 17.31; H74 4.96 4.67 17.66; Cl85 8.65 5.24 18.70; H86 7.42 5.42 18.24", "the saddle": "Ge41 4.37 4.21 14.02; Ge42 7.16 7.03 14.06; Ge49 6.31 5.12 15.36; Ge52 7.99 3.23 15.33; S73 4.61 5.92 17.04; H74 3.93 4.72 17.23; Cl85 7.82 5.66 17.44; H86 5.39 5.78 18.13", "the path's end": "Ge41 4.30 4.15 14.01; Ge42 7.15 7.02 13.99; Ge49 6.22 5.10 15.20; Ge52 7.99 3.32 15.29; S73 2.08 6.46 18.80; H74 1.91 5.22 18.29; Cl85 5.71 5.65 17.29; H86 3.32 6.53 18.30"}, "run_times": ["search for the step's paths with the learned potential PET-MAD and D3(BJ) (86 atoms): 1,335 s on 16 vCPUs (AMD EPYC).", "starts for a second search with the learned potential PET-MAD and D3(BJ) (86 atoms): 374 s on 8 vCPUs (AMD EPYC).", "searches for saddles and their ends with a learned potential, and not DFT (86 atoms): 45 s on one shared H100.", "single points on a second search's paths with the learned potential PET-MAD and D3(BJ) (86 atoms): 29 s on 4 vCPUs (Intel Xeon).", "search for the lowest product with the learned potential PET-MAD and D3(BJ) (86 atoms): 118 s on 16 vCPUs (AMD EPYC).", "first guesses at the step's saddles with the learned potential PET-MAD and D3(BJ) (86 atoms): 396 s on 16 vCPUs (AMD EPYC).", "relaxations with a learned potential, and not DFT (83 atoms): 9 s on one shared H100.", "checks of the proposed structures with the learned potential PET-MAD and D3(BJ) (86 atoms): 16 s on 8 vCPUs (AMD EPYC).", "single points of a molecule or a capped cluster in HSE06-D3(BJ), ωB97M-V, r²SCAN+rVV10, in a triple-zeta basis, in PySCF, 7 runs (2 to 17 atoms): 6 to 157 s each on 8 vCPUs (AMD EPYC, Intel Xeon).", "CCSD(T) of a molecule or a capped cluster in a triple-zeta basis, with MP2 in a quadruple-zeta one, in PySCF, 5 runs (14 to 17 atoms): 498 to 1,132 s each on 16 vCPUs (Intel Xeon).", "CCSD(T) of a molecule or a capped cluster in a triple-zeta basis, with MP2 in a quadruple-zeta one, in PySCF, 2 runs (2 to 3 atoms): 7 to 8 s each on 8 vCPUs (AMD EPYC, Intel Xeon)."]}